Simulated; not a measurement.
{"formula": "Rb3La2InS6", "space_group": "C2/m", "property": "relaxed structure and formation energy", "method": {"name": "r²SCAN+rVV10", "program": "dft"}, "notes": ["A learned potential took the relaxation's first steps, and DFT finished it. No distortion of lower symmetry was looked for, except any that an order of spins or orbitals brings, so the crystal may be unstable against one.", "The hull is built from a list of measured and predicted phases of these elements, in the same method. Most of those were relaxed by a learned potential and then loosely by DFT, which in a few left the potential's cell as it was.", "A label such as Rb1 counts that element's sites, in the structure's order.", "The formation energy is relative to bcc Rb, double hcp La, fcc In and orthorhombic S₈.", "Our list of phases has no other structure of this formula, so none was compared.", "The gap in r²SCAN+rVV10 is typically 20 to 30% too narrow, by our tests."], "structure": {"cell": {"a": 7.208, "b": 12.489, "c": 8.013, "beta": 107.53}, "sites": [["Rb", "2a", 0, 0, 0], ["Rb", "4g", 0, 0.3308, 0], ["La", "4h", 0, 0.1663, 0.5], ["In", "2d", 0, 0.5, 0.5], ["S", "4i", 0.2525, 0, 0.6983], ["S", "8j", 0.2227, 0.3431, 0.6971]], "relaxed_in": "r²SCAN+rVV10", "before_relaxation": {"source": "a calculated one from the Alexandria database", "space_group": "C2/m", "cell": {"a": 7.281, "b": 12.616, "c": 8.097, "beta": 107.49}, "sites": [["Rb", "2a", 0, 0, 0], ["Rb", "4g", 0, 0.3326, 0], ["La", "4h", 0, 0.1665, 0.5], ["In", "2d", 0, 0.5, 0.5], ["S", "4i", 0.2489, 0, 0.6954], ["S", "8j", 0.2234, 0.3417, 0.6952]]}}, "values": {"formation_energy_eV_per_atom": -1.79, "energy_above_hull_meV_per_atom": 63, "cohesive_energy_eV_per_atom": 4.46, "band_gap_eV": 2.41, "gap_is_direct": false, "least_direct_gap_eV": 2.48, "density_g_per_cm3": 4.06, "volume_Å3_per_atom": 28.66, "magnetic_order": "none", "dimensions_of_bonding": 3, "is_polar": false, "nearest_neighbours_Å": {"In–S": 2.72, "La–S": 2.9, "Rb–S": 3.29}, "neighbours": {"Rb1": "6 S (4 at 3.29 and 2 at 3.44 Å) [RbS₆ octahedron, angles 73 to 107°]", "Rb2": "6 S (2 at 3.29, 2 at 3.30 and 2 at 3.42 Å) [RbS₆ octahedron, angles 73 to 104°]", "La": "6 S at 2.90 Å [LaS₆ octahedron, angles 81 to 95°]", "In": "6 S at 2.72 Å [InS₆ octahedron]", "S1": "1 In at 2.72 Å, 2 La at 2.90 Å and 3 Rb (2 at 3.30 and 1 at 3.44 Å)", "S2": "1 In at 2.72 Å, 2 La at 2.90 Å and 3 Rb (2 at 3.29 and 1 at 3.42 Å)"}, "lowest_mixture_of_other_formulas": [{"formula": "RbLaS2", "space_group": "R-3m", "share_of_atoms": 0.667, "formation_energy_eV_per_atom": -2.191, "structure_is_from": "the Materials Project"}, {"formula": "RbInS2", "space_group": "C2/c", "share_of_atoms": 0.333, "formation_energy_eV_per_atom": -1.177, "structure_is_from": "the Materials Project"}], "energy_above_that_mixture_meV_per_atom": 63}, "notes_on_the_results": {"notes": ["Through its 6 S, La shares edges with 3 La and 3 In. Through its 6 S, In shares edges with 6 La. That count leaves out Rb.", "No moments survive from a start with parallel spins.", "The band gap is indirect, from Γ to a point near k = (0.33, 1, −0.4). The least direct gap lies at Γ. Here k is in the reciprocal axes of the conventional cell."], "on_the_method": {"known_error": "On compounds with a large volume per atom in our tests, it missed measured formation enthalpies by 0.06 eV per atom and volumes by 1.7% on average. Its competing phases and elements may have used any of our builds. Put on one zero, their energies agreed within 0.13 meV per atom in nine of ten, but about one magnetic run in fifty ended in another state."}}, "run_times": {"relaxation_and_ground_state": ["The learned potential PET-MAD, first guess at the structure, which DFT may not use (12 atoms): 10 s on 4 vCPUs (Intel Xeon).", "r²SCAN+rVV10 single point (12 atoms, 24 k-points, spin-polarised): 19 s on 4 vCPUs (Intel Xeon).", "r²SCAN+rVV10 single point (12 atoms, 108 k-points): 10 s on 16 vCPUs (Intel Xeon).", "r²SCAN+rVV10 relaxation (12 atoms, 24 k-points, 5 steps): 9 s on 16 vCPUs (Intel Xeon).", "r²SCAN+rVV10 single point with band energies (12 atoms, 30 k-points, bands at 77 k-points): 11 s on 16 vCPUs (Intel Xeon).", "r²SCAN+rVV10 single point with band energies (12 atoms, 30 k-points, bands at 15 k-points): 20 s on 4 vCPUs (Intel Xeon).", "Together these used 11 vCPU-minutes."]}}